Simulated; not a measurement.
{"formula": "LiGaThCl6", "space_group": "P-31c", "property": "spin–orbit splittings at the band edges", "method": {"name": "r²SCAN with spin–orbit coupling", "program": "dft", "known_error": "In our tests on 11 semiconductors with no atom heavier than tellurium, r²SCAN's split-off energies were typically 5% under the measured ones (in Carrier and Wei, arXiv:cond-mat/0403409), while its gaps are usually too narrow, and its spin splittings have had only one test against measurement (Sakano et al., arXiv:1205.3005)."}, "notes": ["The bands, and so the gap, were made self-consistent with spin–orbit coupling, with no atom moved.", "The crystal has an inversion, which with time reversal keeps every level twofold, so no band's spins are split.", "The remaining notes are on the crystal's structure and ground state.", "The gap of a halide in r²SCAN+rVV10 is typically 25 to 35% too narrow, by our tests.", "With spin–orbit coupling a gap in r²SCAN+rVV10 is usually too narrow, so it needn't be nearer the real one than the gap without."], "structure": {"cell": {"a": 6.768, "c": 12.692}, "sites": [["Li", "2c", "1/3", "2/3", 0.25], ["Ga", "2b", 0, 0, 0], ["Th", "2d", "2/3", "1/3", 0.25], ["Cl", "12i", 0.0132, 0.3681, 0.132]], "relaxed_in": "r²SCAN+rVV10", "starting_structure": "a calculated one from the Alexandria database"}, "values": {"r²SCAN_gap_without_the_coupling_eV": 3.64, "r²SCAN_gap_with_the_coupling_eV": 3.54, "valence_top_at": "Γ", "conduction_bottom_at": "Γ", "valence_spin_splitting_meV": 0, "valence_spin_splitting_coefficient_α_eV_Å": 0, "conduction_spin_splitting_meV": 0, "conduction_spin_splitting_coefficient_α_eV_Å": 0}, "ground_state": {"method": "r²SCAN+rVV10", "program": "dft", "energy_above_hull_meV_per_atom": 96, "magnetic_order": "none"}, "notes_on_the_results": {"notes": ["Without the coupling, neither edge is a threefold level that lies clear of the other bands, so no split-off energy is given."]}, "run_times": {"this_property": ["r²SCAN single point, 2 runs (18 atoms): 18 s (32 k-points) and 20 s (75 k-points) on 4 vCPUs (Intel Xeon).", "r²SCAN single point with band energies (18 atoms, 32 k-points, bands at 24 k-points): 10 s on 16 vCPUs (Intel Xeon).", "r²SCAN single point with band energies (18 atoms, 32 k-points, bands at 9 k-points): 21 s on 4 vCPUs (Intel Xeon).", "r²SCAN+SOC single point with band energies (18 atoms, 32 k-points, with a search for the band edges over many further k-points): 24 s on 16 vCPUs (Intel Xeon).", "Together these used 13 vCPU-minutes."]}}